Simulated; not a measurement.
{"film": "amorphous In–Ga oxide (In:Ga = 2:1)", "defect": "an oxygen vacancy", "method": "Plane-wave PAW DFT in VASP 6.6.1, with the potentials In_d, Ga_d_GW, Zn, O and H, at 450 eV, in a periodic amorphous cell of about 72 metal atoms, made self-consistent at the one k-point (¼, ¼, ¼). Each run begins with a rough one in PBEsol, which in a charged cell gives a BRMIX warning, as it starts from neutral atoms. Every run is a single point at a structure that r²SCAN relaxed in our DFT code, in a cell that a learned potential had quenched. A defect's structure is a minimum from a search about one site. It needn't be the lowest there, nor its charge the stable one. The cell has one defect for about 100 O, and a uniform background cancels any charge. Its O are matched to the perfect film's by the least movement, which also names any vacant site, and a distance from the defect is from the nearest of that site and its H. r²SCAN and LAK are meta-GGAs, and HSE06 is a screened hybrid. A quadrupole coupling, as NMR sees it, is C_Q = eQV_zz/h, where V_zz is the largest principal value in size of the electric field gradient at the nucleus, with the atoms at rest and no spin. η is that tensor's asymmetry, from 0 to 1, and near 1 the sign of C_Q means little. Q is 2.85783 for ²H, −25.58 for ¹⁷O, 772 for ¹¹⁵In, 107 for ⁷¹Ga and 122 for ⁶⁷Zn, in mb (Pyykkö, Mol. Phys. 116, 1328, 2018), the last good to 8%. The cores are frozen, so their polarisation is left out. The atoms described are any H, any hydroxyl's O, the nearest metal to any H on metal and, where electrons are trapped, the nearby metal or pair of metals whose spheres gain most s electrons in r²SCAN. Beside an H, those must also match the metals that hold the electrons in our DFT code. If that leaves no O or no metal, the most changed one is added, which is that within 4 Å whose 1s level the defect moves most, up or down. In, Ga and Zn count as bonded to O within 2.65, 2.35 and 2.5 Å, and to H within 2.45, 2.2 and 2.25, and H to O within 1.3.", "film's_making": "The film is modelled by 8 cubic, periodic and stoichiometric cells of 180 atoms, with no surface and no hydrogen of their own. A learned potential cooled each from a melt, at 10 K/ps from 1,900 to 700 K, at no pressure. r²SCAN relaxed the cells to zero pressure, though a cube keeps a shear stress of about 1 GPa, and aged them: it put a vacancy (neutral, and +2) or a proton at each O, or a hydride beside each metal atom, relaxed, undid that and relaxed again, and kept any form that was over 0.04 eV lower with no O–O or metal–metal bond. A wider search can still find lower ones. A sputtered or ALD film isn't made so, and its structure may differ.", "known_errors": "Against PySCF's r²SCAN with all electrons in 11 small molecules, the gradients at In, Ga and Zn were on average 10 to 12% too small with the usual potentials, and 2 to 4% with semicore ones, which free the next s and p shells. With either they were about 4% too small at O, and 3% too large at H. In four cells of amorphous InGaZnO₄, semicore potentials raised In's by 10%, Ga's by 9% and Zn's by 4%. No value here is corrected for that. In five defects' cells with the usual potentials, a cutoff of 600 eV or four k-points moved an element's in r²SCAN by under 1% on average. No larger cell was tried, and no second code has repeated a film.", "lab_check": "Against seven measured couplings of Zn, Ga and O in crystalline oxides and hydroxides, r²SCAN's median miss was 20%, which misses our bar of 15%, LAK's 20% and HSE06's 18%. r²SCAN's were 20 to 26% too small at three Ga, 43% at the one Zn, and up to 17% too large at three O. With semicore potentials, which we tried afterwards, its median miss was 18%. We found none at In or H, or in a film.", "series": "Quadrupole couplings: oxygen vacancies in amorphous In–Ga oxide (In:Ga = 2:1)", "cell": {"name": "cell 3, site 124", "atoms_with_no_defect": "In48 Ga24 O108", "side_Å": 13.19, "film's_density_g/cm³": 6.44}, "charge": "0", "metals_about_the_vacant_site_in_the_perfect_film": "In2Ga", "atoms_within_4_Å_of_the_defect_or_described_below,_by_their_numbers_in_this_cell,_xyz_in_Å": "the vacant site: 0.00 0.00 0.00; In 29: -1.05 1.37 0.04; Ga 49: 0.24 -0.66 1.77; In 24: 2.26 0.73 -0.20; O 162: 0.90 2.33 -0.65; O 100: 0.64 -2.38 0.85; O 111: 2.16 -0.13 1.63; O 172: -0.93 -2.16 -1.55; O 106: -1.56 -1.51 2.01; O 164: -0.17 0.90 2.87; O 88: -2.31 0.95 -1.75; O 77: 2.76 -1.13 -1.15; In 11: -1.39 -3.06 0.38; In 3: -1.60 -0.69 -2.90; Ga 51: 2.35 -2.64 -0.14; O 136: -3.00 1.29 1.48; O 159: 0.15 0.33 -3.63; In 38: 0.77 2.12 -2.87; O 119: -1.66 3.38 0.34; O 167: 0.69 -1.54 3.48; O 147: 2.81 1.45 -2.26; In 34: -3.48 -0.78 1.59", "about_this_form": ["In r²SCAN this form's highest filled level lies over the conduction edge or within 0.3 eV of it, so in a larger cell the band may take its electrons."], "nuclei": [{"nucleus": "¹⁷O of atom 111", "is": "the most changed O within 4 Å", "neighbours_(and_how_many_O_each_metal_has)": "Ga at 2.00 Å (5 O), In at 2.03 Å (5 O), In at 2.22 Å (6 O)", "from_the_defect_Å": 2.71, "in_the_perfect_film": "Ga at 2.03 Å (6 O), In at 2.06 Å (6 O), In at 2.14 Å (6 O), In at 2.65 Å (6 O)", "moved_from_there_Å": 0.08, "in_the_perfect_film_in_r²SCAN": {"C_Q_MHz": 4.2, "η": 0.25}, "C_Q_MHz": {"r²SCAN": 5.29, "LAK": 4.89, "HSE06": 5.47}, "η": {"r²SCAN": 0.17, "LAK": 0.18, "HSE06": 0.14}}, {"nucleus": "¹¹⁵In of atom 29", "is": "a metal with a share of the trapped electrons", "neighbours": "O at 2.12, 2.23, 2.28 and 2.43 Å; nearest metal Ga at 2.96 Å", "from_the_defect_Å": 1.72, "in_the_perfect_film": "O at 2.03, 2.05, 2.15, 2.22 and 2.30 Å; nearest metal In at 3.26 Å", "moved_from_there_Å": 0.37, "s_electrons_gained_in_r²SCAN": 0.16, "in_the_perfect_film_in_r²SCAN": {"C_Q_MHz": -356, "η": 0.65}, "C_Q_MHz": {"r²SCAN": -288, "LAK": -305, "HSE06": -310}, "η": {"r²SCAN": 0.45, "LAK": 0.41, "HSE06": 0.42}}], "other_atoms_within_4_Å": {"columns": "the atom (and its neighbours), its distance from the defect in Å, C_Q in MHz in the perfect film in r²SCAN, the same here in r²SCAN, LAK and HSE06, and η here in r²SCAN", "rows": ["Ga 49 (5 O, was 6 O) 1.90 -10.5 -8.2 -7.7 -8.5 0.79", "In 24 (5 O, was 6 O) 2.39 -188 -264 -260 -279 0.99", "O 162 (In4) 2.58 -2.96 2.41 2.33 2.45 0.91", "O 100 (In2Ga2) 2.61 -2.11 2.11 2.04 2.07 0.41", "O 172 (In3) 2.82 4.65 4.99 4.59 5.32 0.46", "O 106 (In3Ga) 2.96 2.22 2.33 2.21 2.40 0.33", "O 164 (In2Ga) 3.02 4.12 4.43 4.07 4.59 0.31", "O 88 (In2Ga) 3.05 3.76 3.83 3.50 4.06 0.71", "O 77 (In3Ga) 3.19 4.19 4.38 4.09 4.59 0.62", "In 11 (6 O) 3.38 -63 -56 -56 -60 0.83", "In 3 (6 O) 3.38 181 141 139 148 0.26", "Ga 51 (5 O) 3.53 15.4 14.4 14.5 14.9 0.49", "O 136 (In4) 3.58 -1.96 2.74 2.63 2.99 0.83", "O 159 (In3) 3.65 5.53 5.35 4.94 5.64 0.61", "In 38 (5 O) 3.65 -163 -169 -166 -178 0.44", "O 119 (In2Ga) 3.78 3.03 3.64 3.40 3.81 0.35", "O 167 (In3Ga) 3.86 -1.90 -2.06 -1.90 -2.20 0.19", "O 147 (In3Ga) 3.89 -3.36 -3.44 -3.35 -3.49 0.69", "In 34 (5 O) 3.90 341 361 357 378 0.58"]}, "run_times": ["r²SCAN ground state, with core levels and field gradients, in VASP, 2 runs (179 to 180 atoms): 704 to 1,109 s each on 16 vCPUs (AMD EPYC).", "LAK ground state, with core levels and field gradients, in VASP (179 atoms): 657 s on 16 vCPUs (AMD EPYC).", "HSE06 ground state, with core levels and field gradients, in VASP (179 atoms): 3,184 s on 16 vCPUs (AMD EPYC)."]}